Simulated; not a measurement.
{"series": "Dopants on 1.56% of the O sites of MgZnO₂ (6.6×10²⁰ cm⁻³)", "what_changes": "the dopant", "about": "These values are gathered from the members' own records, and the series may have further members that aren't given here. A pair of members is compared in the methods that have both. The methods disagree on it if two put it in opposite orders, each by more than any stated margin, and it's otherwise too close to tell if one is within that margin. Signs are counted likewise. A percentage is null where the mean size is within the margin. Agreement between methods doesn't show that they're right.", "quantities": [{"quantity": "free electrons for each dopant, with holes negative", "methods_and_checks": ["Plane-wave PAW calculations in VASP 6.6.1 (our patched build) of ordered supercells with the undoped lattice, on r²SCAN's structures (with rVV10 in a layered host), with no spin–orbit coupling. Our own script unfolds their bands onto the host's."], "members": [{"member": "H", "note": "It takes the site O 2a, beside 2 Mg and 2 Zn. Another site or form lies close, and the other methods might prefer it. In r²SCAN, TASK and LAK its effect on the Fermi level is uncertain.", "r²SCAN": 1.0, "TASK": 1.0, "LAK": 1.0}, {"member": "F", "note": "It takes the site O 2a, beside 2 Mg and 2 Zn. Another site or form lies close, and the other methods might prefer it.", "r²SCAN": 1.0, "TASK": 1.0, "LAK": 1.0}, {"member": "Cl", "note": "It takes the site O 2a, beside 2 Mg and 2 Zn. Another site or form lies close, and the other methods might prefer it.", "r²SCAN": 1.0, "TASK": 1.0, "LAK": 1.0}], "agreement": {"margin": 0.15, "all methods": {"on_each_member's_sign": {"agree": 3, "disagree": 0}, "on_each_pair's_order": {"agree": 0, "disagree": 0, "too_close_to_tell": 3}}, "TASK against r²SCAN": {"on_each_member's_sign": {"agree": 3, "disagree": 0}, "on_each_pair's_order": {"agree": 0, "disagree": 0, "too_close_to_tell": 3}, "mean_difference": 0.0, "mean_absolute_difference_as_percent_of_the_mean_size": 0.0, "mean_absolute_difference_in_changes_between_members_as_percent_of_their_mean_size": null}, "LAK against r²SCAN": {"on_each_member's_sign": {"agree": 3, "disagree": 0}, "on_each_pair's_order": {"agree": 0, "disagree": 0, "too_close_to_tell": 3}, "mean_difference": 0.0, "mean_absolute_difference_as_percent_of_the_mean_size": 0.0, "mean_absolute_difference_in_changes_between_members_as_percent_of_their_mean_size": null}}}, {"quantity": "the change in the gap between the host's band edges, at the undoped lattice, in eV", "methods_and_checks": ["Plane-wave PAW calculations in VASP 6.6.1 (our patched build) of ordered supercells with the undoped lattice, on r²SCAN's structures (with rVV10 in a layered host), with no spin–orbit coupling. Our own script unfolds their bands onto the host's. None of these functionals has the carriers' dynamical screening, which narrows a real doped crystal's gap, and only the hybrid has part of their exchange. The gap's narrowing by carriers missed our check: for Si in β-Ga₂O₃ and Zn in GaAs, HSE06 gave only about 12% of that inferred from measurements, and the meta-GGAs about 5%. For 11 isovalent dopants in tetrahedral hosts and In₂O₃, HSE06's change of gap, with the lattice free, always had the measured sign, and a median error of 0.02 eV, or 18% (15 to 34% in the meta-GGAs). It missed our check on the differences between one host's dopants. The array's shape matters. For 147 dopants in two shapes of cell, scaled to one concentration, r²SCAN's change of gap differed by a median of 0.012 eV (28% of it), and for one in ten by over 0.04 eV, or more than its own size. The edges are the host's own, at Γ and at Γ, and each is the mean of any states that the dopant splits, at one k-point of the cell. Its own states, a split-off one or another valley may lie further into the gap."], "members": [{"member": "H", "note": "It takes the site O 2a, beside 2 Mg and 2 Zn. Another site or form lies close, and the other methods might prefer it. In r²SCAN, TASK and LAK its effect on the Fermi level is uncertain.", "r²SCAN": 0.098, "TASK": 0.048, "LAK": 0.1}, {"member": "F", "note": "It takes the site O 2a, beside 2 Mg and 2 Zn. Another site or form lies close, and the other methods might prefer it.", "r²SCAN": -0.059, "TASK": -0.093, "LAK": -0.06}, {"member": "Cl", "note": "It takes the site O 2a, beside 2 Mg and 2 Zn. Another site or form lies close, and the other methods might prefer it.", "r²SCAN": 0.025, "TASK": -0.027, "LAK": 0.034}], "agreement": {"margin": 0.01, "all methods": {"on_each_member's_sign": {"agree": 2, "disagree": 1}, "on_each_pair's_order": {"agree": 3, "disagree": 0}}, "TASK against r²SCAN": {"on_each_member's_sign": {"agree": 2, "disagree": 1}, "on_each_pair's_order": {"agree": 3, "disagree": 0}, "mean_difference": -0.0453, "mean_absolute_difference_as_percent_of_the_mean_size": 74.7, "mean_absolute_difference_in_changes_between_members_as_percent_of_their_mean_size": 11.5}, "LAK against r²SCAN": {"on_each_member's_sign": {"agree": 3, "disagree": 0}, "on_each_pair's_order": {"agree": 3, "disagree": 0}, "mean_difference": 0.00333, "mean_absolute_difference_as_percent_of_the_mean_size": 6.6, "mean_absolute_difference_in_changes_between_members_as_percent_of_their_mean_size": 6.4}}}, {"quantity": "the change in the gap once the lattice is free, in eV", "methods_and_checks": ["Plane-wave PAW calculations in VASP 6.6.1 (our patched build) of ordered supercells with the undoped lattice, on r²SCAN's structures (with rVV10 in a layered host), with no spin–orbit coupling. Our own script unfolds their bands onto the host's. None of these functionals has the carriers' dynamical screening, which narrows a real doped crystal's gap, and only the hybrid has part of their exchange. The gap's narrowing by carriers missed our check: for Si in β-Ga₂O₃ and Zn in GaAs, HSE06 gave only about 12% of that inferred from measurements, and the meta-GGAs about 5%. For 11 isovalent dopants in tetrahedral hosts and In₂O₃, HSE06's change of gap, with the lattice free, always had the measured sign, and a median error of 0.02 eV, or 18% (15 to 34% in the meta-GGAs). It missed our check on the differences between one host's dopants. The array's shape matters. For 147 dopants in two shapes of cell, scaled to one concentration, r²SCAN's change of gap differed by a median of 0.012 eV (28% of it), and for one in ten by over 0.04 eV, or more than its own size. The edges are the host's own, at Γ and at Γ, and each is the mean of any states that the dopant splits, at one k-point of the cell. Its own states, a split-off one or another valley may lie further into the gap. To that is added the undoped host's change of gap, in r²SCAN, under the strain that would free the doped cell."], "members": [{"member": "H", "note": "It takes the site O 2a, beside 2 Mg and 2 Zn. Another site or form lies close, and the other methods might prefer it. In r²SCAN, TASK and LAK its effect on the Fermi level is uncertain.", "r²SCAN": 0.085, "TASK": 0.035, "LAK": 0.087}, {"member": "F", "note": "It takes the site O 2a, beside 2 Mg and 2 Zn. Another site or form lies close, and the other methods might prefer it.", "r²SCAN": -0.077, "TASK": -0.111, "LAK": -0.078}, {"member": "Cl", "note": "It takes the site O 2a, beside 2 Mg and 2 Zn. Another site or form lies close, and the other methods might prefer it.", "r²SCAN": -0.011, "TASK": -0.063, "LAK": -0.002}], "agreement": {"margin": 0.01, "all methods": {"on_each_member's_sign": {"agree": 2, "disagree": 0, "too_close_to_tell": 1}, "on_each_pair's_order": {"agree": 3, "disagree": 0}}, "TASK against r²SCAN": {"on_each_member's_sign": {"agree": 3, "disagree": 0}, "on_each_pair's_order": {"agree": 3, "disagree": 0}, "mean_difference": -0.0453, "mean_absolute_difference_as_percent_of_the_mean_size": 78.6, "mean_absolute_difference_in_changes_between_members_as_percent_of_their_mean_size": 11.1}, "LAK against r²SCAN": {"on_each_member's_sign": {"agree": 2, "disagree": 0, "too_close_to_tell": 1}, "on_each_pair's_order": {"agree": 3, "disagree": 0}, "mean_difference": 0.00333, "mean_absolute_difference_as_percent_of_the_mean_size": 6.9, "mean_absolute_difference_in_changes_between_members_as_percent_of_their_mean_size": 6.2}}}, {"quantity": "the Fermi level's depth into the conduction band, in eV", "methods_and_checks": ["Plane-wave PAW calculations in VASP 6.6.1 (our patched build) of ordered supercells with the undoped lattice, on r²SCAN's structures (with rVV10 in a layered host), with no spin–orbit coupling. Our own script unfolds their bands onto the host's. The rise of the absorption edge, or of the Fermi level over the valence edge, missed our check: for 10 donors in oxides and GaN, HSE06's was always above the measured one, by a median of 0.24 eV, or 82%, and the meta-GGAs' by 0.23 to 0.29 eV. It had the right order in 39 of the 41 pairs of one lab's samples that differ by over 0.05 eV. Between two shapes of cell, for 120 donors and acceptors in r²SCAN, the dopant's effect on the Fermi level differed by a median of 0.006 eV (2% of its depth), and for one in ten by over 0.04 eV (9%). Its effect on the mass differed by under 4% of the mass for nine in ten."], "members": [{"member": "H", "note": "It takes the site O 2a, beside 2 Mg and 2 Zn. Another site or form lies close, and the other methods might prefer it. In r²SCAN, TASK and LAK its effect on the Fermi level is uncertain.", "r²SCAN": 0.631, "TASK": 0.548, "LAK": 0.622}, {"member": "F", "note": "It takes the site O 2a, beside 2 Mg and 2 Zn. Another site or form lies close, and the other methods might prefer it.", "r²SCAN": 0.738, "TASK": 0.674, "LAK": 0.724}, {"member": "Cl", "note": "It takes the site O 2a, beside 2 Mg and 2 Zn. Another site or form lies close, and the other methods might prefer it.", "r²SCAN": 0.743, "TASK": 0.679, "LAK": 0.73}], "agreement": {"margin": 0.03, "all methods": {"on_each_member's_sign": {"agree": 3, "disagree": 0}, "on_each_pair's_order": {"agree": 2, "disagree": 0, "too_close_to_tell": 1}}, "TASK against r²SCAN": {"on_each_member's_sign": {"agree": 3, "disagree": 0}, "on_each_pair's_order": {"agree": 2, "disagree": 0, "too_close_to_tell": 1}, "mean_difference": -0.0703, "mean_absolute_difference_as_percent_of_the_mean_size": 10.0, "mean_absolute_difference_in_changes_between_members_as_percent_of_their_mean_size": 17.0}, "LAK against r²SCAN": {"on_each_member's_sign": {"agree": 3, "disagree": 0}, "on_each_pair's_order": {"agree": 2, "disagree": 0, "too_close_to_tell": 1}, "mean_difference": -0.012, "mean_absolute_difference_as_percent_of_the_mean_size": 1.7, "mean_absolute_difference_in_changes_between_members_as_percent_of_their_mean_size": 4.5}}}, {"quantity": "the electrons' optical mass, in free electron masses", "methods_and_checks": ["Plane-wave PAW calculations in VASP 6.6.1 (our patched build) of ordered supercells with the undoped lattice, on r²SCAN's structures (with rVV10 in a layered host), with no spin–orbit coupling. Our own script unfolds their bands onto the host's. The masses missed our check against measured plasma energies: for 10 pairs of host and dopant, HSE06's median error was 32%, and the meta-GGAs' 19 to 34%. In HSE06, Mo in In₂O₃ got no mass, and counts as a miss. P in Ge was within 1%, Sn in In₂O₃ about 10% too light, C in GaAs 45% too heavy, and Nb in SrTiO₃ 65% too light. Two labs' masses for Al in ZnO themselves differ by a factor of 1.8. Between two shapes of cell, for 120 donors and acceptors in r²SCAN, the dopant's effect on the Fermi level differed by a median of 0.006 eV (2% of its depth), and for one in ten by over 0.04 eV (9%). Its effect on the mass differed by under 4% of the mass for nine in ten."], "members": [{"member": "H", "note": "It takes the site O 2a, beside 2 Mg and 2 Zn. Another site or form lies close, and the other methods might prefer it. In r²SCAN, TASK and LAK its effect on the Fermi level is uncertain.", "r²SCAN": 0.508, "TASK": 0.569, "LAK": 0.51}, {"member": "F", "note": "It takes the site O 2a, beside 2 Mg and 2 Zn. Another site or form lies close, and the other methods might prefer it.", "r²SCAN": 0.445, "TASK": 0.465, "LAK": 0.447}, {"member": "Cl", "note": "It takes the site O 2a, beside 2 Mg and 2 Zn. Another site or form lies close, and the other methods might prefer it.", "r²SCAN": 0.442, "TASK": 0.462, "LAK": 0.444}], "agreement": {"margin": 0.04, "all methods": {"on_each_member's_sign": {"agree": 3, "disagree": 0}, "on_each_pair's_order": {"agree": 2, "disagree": 0, "too_close_to_tell": 1}}, "TASK against r²SCAN": {"on_each_member's_sign": {"agree": 3, "disagree": 0}, "on_each_pair's_order": {"agree": 2, "disagree": 0, "too_close_to_tell": 1}, "mean_difference": 0.0337, "mean_absolute_difference_as_percent_of_the_mean_size": 7.2, "mean_absolute_difference_in_changes_between_members_as_percent_of_their_mean_size": 62.1}, "LAK against r²SCAN": {"on_each_member's_sign": {"agree": 3, "disagree": 0}, "on_each_pair's_order": {"agree": 2, "disagree": 0, "too_close_to_tell": 1}, "mean_difference": 0.002, "mean_absolute_difference_as_percent_of_the_mean_size": 0.4, "mean_absolute_difference_in_changes_between_members_as_percent_of_their_mean_size": 0.0}}}, {"quantity": "the electrons' optical mass over that of the undoped host's rigid bands with as many, less one, in %", "methods_and_checks": ["Plane-wave PAW calculations in VASP 6.6.1 (our patched build) of ordered supercells with the undoped lattice, on r²SCAN's structures (with rVV10 in a layered host), with no spin–orbit coupling. Our own script unfolds their bands onto the host's. Between two shapes of cell, for 120 donors and acceptors in r²SCAN, the dopant's effect on the Fermi level differed by a median of 0.006 eV (2% of its depth), and for one in ten by over 0.04 eV (9%). Its effect on the mass differed by under 4% of the mass for nine in ten."], "members": [{"member": "H", "note": "It takes the site O 2a, beside 2 Mg and 2 Zn. Another site or form lies close, and the other methods might prefer it. In r²SCAN, TASK and LAK its effect on the Fermi level is uncertain.", "r²SCAN": 16.0, "TASK": 24.0, "LAK": 16.0}, {"member": "F", "note": "It takes the site O 2a, beside 2 Mg and 2 Zn. Another site or form lies close, and the other methods might prefer it.", "r²SCAN": 1.0, "TASK": 1.0, "LAK": 2.0}, {"member": "Cl", "note": "It takes the site O 2a, beside 2 Mg and 2 Zn. Another site or form lies close, and the other methods might prefer it.", "r²SCAN": 1.0, "TASK": 1.0, "LAK": 1.0}], "agreement": {"margin": 8.0, "all methods": {"on_each_member's_sign": {"agree": 1, "disagree": 0, "too_close_to_tell": 2}, "on_each_pair's_order": {"agree": 2, "disagree": 0, "too_close_to_tell": 1}}, "TASK against r²SCAN": {"on_each_member's_sign": {"agree": 1, "disagree": 0, "too_close_to_tell": 2}, "on_each_pair's_order": {"agree": 2, "disagree": 0, "too_close_to_tell": 1}, "mean_difference": 2.67, "mean_absolute_difference_as_percent_of_the_mean_size": null, "mean_absolute_difference_in_changes_between_members_as_percent_of_their_mean_size": 53.3}, "LAK against r²SCAN": {"on_each_member's_sign": {"agree": 1, "disagree": 0, "too_close_to_tell": 2}, "on_each_pair's_order": {"agree": 2, "disagree": 0, "too_close_to_tell": 1}, "mean_difference": 0.333, "mean_absolute_difference_as_percent_of_the_mean_size": null, "mean_absolute_difference_in_changes_between_members_as_percent_of_their_mean_size": 6.7}}}, {"quantity": "the rise of the vertical absorption edge with electrons, at the undoped lattice, in eV", "methods_and_checks": ["Plane-wave PAW calculations in VASP 6.6.1 (our patched build) of ordered supercells with the undoped lattice, on r²SCAN's structures (with rVV10 in a layered host), with no spin–orbit coupling. Our own script unfolds their bands onto the host's. None of these functionals has the carriers' dynamical screening, which narrows a real doped crystal's gap, and only the hybrid has part of their exchange. The rise of the absorption edge, or of the Fermi level over the valence edge, missed our check: for 10 donors in oxides and GaN, HSE06's was always above the measured one, by a median of 0.24 eV, or 82%, and the meta-GGAs' by 0.23 to 0.29 eV. It had the right order in 39 of the 41 pairs of one lab's samples that differ by over 0.05 eV."], "members": [{"member": "H", "note": "It takes the site O 2a, beside 2 Mg and 2 Zn. Another site or form lies close, and the other methods might prefer it. In r²SCAN, TASK and LAK its effect on the Fermi level is uncertain.", "r²SCAN": 0.734, "TASK": 0.6, "LAK": 0.725}, {"member": "F", "note": "It takes the site O 2a, beside 2 Mg and 2 Zn. Another site or form lies close, and the other methods might prefer it.", "r²SCAN": 0.684, "TASK": 0.585, "LAK": 0.668}, {"member": "Cl", "note": "It takes the site O 2a, beside 2 Mg and 2 Zn. Another site or form lies close, and the other methods might prefer it.", "r²SCAN": 0.772, "TASK": 0.656, "LAK": 0.767}], "agreement": {"margin": 0.03, "all methods": {"on_each_member's_sign": {"agree": 3, "disagree": 0}, "on_each_pair's_order": {"agree": 2, "disagree": 0, "too_close_to_tell": 1}}, "TASK against r²SCAN": {"on_each_member's_sign": {"agree": 3, "disagree": 0}, "on_each_pair's_order": {"agree": 2, "disagree": 0, "too_close_to_tell": 1}, "mean_difference": -0.116, "mean_absolute_difference_as_percent_of_the_mean_size": 15.9, "mean_absolute_difference_in_changes_between_members_as_percent_of_their_mean_size": 39.8}, "LAK against r²SCAN": {"on_each_member's_sign": {"agree": 3, "disagree": 0}, "on_each_pair's_order": {"agree": 3, "disagree": 0}, "mean_difference": -0.01, "mean_absolute_difference_as_percent_of_the_mean_size": 1.4, "mean_absolute_difference_in_changes_between_members_as_percent_of_their_mean_size": 12.5}}}, {"quantity": "the lattice's mean linear strain over the dopants' density, in Å³", "methods_and_checks": ["r²SCAN in VASP 6.6.1 (our patched build): the stress of an ordered supercell, relaxed at the undoped lattice, over the host's stiffness. Against measured lattices, for 17 dopants in Si, Ge, diamond, GaAs, GaSb and two oxides, the median error in the strain over the dopants' density was 0.25 Å³, or 9%, with every sign right, which passed our check. In those oxides, Nb's in SrTiO₃ was 1% too large, and Sn's in In₂O₃ 37% too small. It has no layered host."], "members": [{"member": "H", "note": "It takes the site O 2a, beside 2 Mg and 2 Zn. Another site or form lies close, and the other methods might prefer it. In r²SCAN, TASK and LAK its effect on the Fermi level is uncertain.", "r²SCAN": 1.97}, {"member": "F", "note": "It takes the site O 2a, beside 2 Mg and 2 Zn. Another site or form lies close, and the other methods might prefer it.", "r²SCAN": 2.75}, {"member": "Cl", "note": "It takes the site O 2a, beside 2 Mg and 2 Zn. Another site or form lies close, and the other methods might prefer it.", "r²SCAN": 5.85}]}, {"quantity": "the scattering potential for electrons, in eV Å³", "methods_and_checks": ["Plane-wave PAW calculations in VASP 6.6.1 (our patched build) of ordered supercells with the undoped lattice, on r²SCAN's structures (with rVV10 in a layered host), with no spin–orbit coupling. Our own script unfolds their bands onto the host's. The array folds host states near the conduction edge onto each other, and the dopant's self-consistent potential mixes them. The scattering potential is the root-mean-square matrix element between those that first become nearly level, about 0.78 eV from the edge and 0.56 Å⁻¹ apart, times the cell's volume. Where a second band is nearly level at the same wavevector, the mean includes the element with it too, which may be zero by symmetry. In the Born approximation the rate of scattering between them goes as its square. It isn't a mobility, and says nothing of scattering between other states. It's left out where the dopant mixes them strongly with further levels. It hasn't been checked against measurements."], "members": [{"member": "H", "note": "It takes the site O 2a, beside 2 Mg and 2 Zn. Another site or form lies close, and the other methods might prefer it. In r²SCAN, TASK and LAK its effect on the Fermi level is uncertain.", "r²SCAN": 140.0, "TASK": 120.0, "LAK": 130.0}, {"member": "F", "note": "It takes the site O 2a, beside 2 Mg and 2 Zn. Another site or form lies close, and the other methods might prefer it.", "r²SCAN": 96.0, "TASK": 110.0, "LAK": 110.0}, {"member": "Cl", "note": "It takes the site O 2a, beside 2 Mg and 2 Zn. Another site or form lies close, and the other methods might prefer it.", "r²SCAN": 47.0, "TASK": 63.0, "LAK": 48.0}], "agreement": {"margin": 10.0, "all methods": {"on_each_member's_sign": {"agree": 3, "disagree": 0}, "on_each_pair's_order": {"agree": 2, "disagree": 0, "too_close_to_tell": 1}}, "TASK against r²SCAN": {"on_each_member's_sign": {"agree": 3, "disagree": 0}, "on_each_pair's_order": {"agree": 2, "disagree": 0, "too_close_to_tell": 1}, "mean_difference": 3.33, "mean_absolute_difference_as_percent_of_the_mean_size": 17.7, "mean_absolute_difference_in_changes_between_members_as_percent_of_their_mean_size": 38.7}, "LAK against r²SCAN": {"on_each_member's_sign": {"agree": 3, "disagree": 0}, "on_each_pair's_order": {"agree": 3, "disagree": 0}, "mean_difference": 1.67, "mean_absolute_difference_as_percent_of_the_mean_size": 8.8, "mean_absolute_difference_in_changes_between_members_as_percent_of_their_mean_size": 25.8}}}]}